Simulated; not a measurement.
{"formula": "La2PtTe", "space_group": "P6_3/mmc", "property": "relaxed structure and formation energy", "method": {"name": "r²SCAN+rVV10", "program": "our DFT code"}, "notes": ["A learned potential took the relaxation's first steps, and DFT finished it. No distortion of lower symmetry was looked for, except any that an order of spins or orbitals brings, so the crystal may be unstable against one.", "The values with spin–orbit coupling rest on a further run, with no atom moved. All the others leave it out. In our tests on six compounds, our DFT code and VASP differed by 0.01 eV per atom on average in the coupling's effect on the formation energy.", "The hull is built from a list of measured and predicted phases of these elements, in the same method. Most of those were relaxed by a learned potential and then loosely by DFT, which in a few left the potential's cell as it was.", "In our tests the cohesive energies of 22 transition metals missed by 0.4 eV per atom on average, and a compound carries its elements' errors in proportion.", "The states at the Fermi level are averaged over about 0.1 eV.", "The formation energy is relative to double hcp La, fcc Pt and trigonal Te."], "caution": "Some of these results are doubtful; see the notes after them.", "values": {"formation_energy_eV_per_atom": -1.496, "energy_above_hull_meV_per_atom": 45, "cohesive_energy_eV_per_atom": 5.77, "band_gap_eV": 0.0, "states_at_fermi_level_per_eV_per_atom": 0.33, "unenhanced_sommerfeld_coefficient_mJ_per_K2_per_mol_of_atoms": 0.78, "density_g_per_cm3": 8.07, "volume_Å3_per_atom": 30.89, "magnetic_order": "none", "formation_energy_with_spin_orbit_eV_per_atom": -1.479, "band_gap_with_spin_orbit_eV": 0.0, "states_at_fermi_level_with_spin_orbit_per_eV_per_atom": 0.29, "dimensions_of_bonding": 3, "is_polar": false, "nearest_neighbours_Å": {"La–Pt": 2.97, "La–Te": 3.34}, "neighbours": {"La": "3 Pt at 2.97 Å and 3 Te at 3.34 Å", "Pt": "6 La at 2.97 Å [octahedron]", "Te": "6 La at 3.34 Å [TeLa₆ trigonal prism]"}, "lowest_mixture_of_other_formulas": [{"formula": "La6PtTe5", "space_group": "C2/m", "share_of_atoms": 0.6, "formation_energy_eV_per_atom": -1.743, "structure_is_from": "Alexandria"}, {"formula": "LaPt", "space_group": "Cmcm", "share_of_atoms": 0.4, "formation_energy_eV_per_atom": -1.237, "structure_is_from": "the Materials Project"}], "energy_above_that_mixture_meV_per_atom": 45}, "structure": {"cell": {"a": 4.269, "c": 15.658}, "sites": [["La", "4f", "1/3", "2/3", 0.6063], ["Pt", "2a", 0, 0, 0], ["Te", "2c", "1/3", "2/3", 0.25]], "relaxed_in": "r²SCAN+rVV10", "before_relaxation": {"source": "a calculated one from the Alexandria database", "space_group": "P6_3/mmc", "cell": {"a": 4.296, "c": 15.696}, "sites": [["La", "4f", "1/3", "2/3", 0.6063], ["Pt", "2a", 0, 0, 0], ["Te", "2c", "1/3", "2/3", 0.25]]}}, "notes_on_the_results": {"notes": ["Through its 3 Te, La shares a face with 1 La, and corners with 12 La (La–Te–La 80 to 137°). That count leaves out Pt.", "Another structure of this formula, one from Alexandria in space group R-3m, lies 11 meV per atom below the crystal. That structure has a formation energy of −1.507 eV per atom and 30.7 Å³ per atom, and is listed with 4 atoms in its primitive cell. On its own mesh of k-points, that structure's gap is zero in r²SCAN+rVV10.", "No lower state came from starting with parallel spins.", "With spin–orbit coupling it has no gap, as the last band that the electrons could fill and the next overlap by at least 0.15 eV. Without it there is none, as they overlap by at least 0.18 eV. The two overlaps come from different k-points, so a change in them needn't all be the coupling's. With so many states at the Fermi level, that doesn't mean that it is near a gap."], "on_the_method": {"known_error": "On compounds with a large volume per atom in our tests, it missed measured formation enthalpies by 0.06 eV per atom and volumes by 1.7% on average. Its competing phases and elements may have used any of our builds. Put on one zero, their energies agreed within 0.13 meV per atom in nine of ten, but about one magnetic run in fifty ended in another state."}}, "run_times": {"relaxation_and_ground_state": ["The learned potential PET-MAD, first guess at the structure, which DFT may not use (8 atoms): 12 s on 4 vCPUs (Intel Xeon).", "Our DFT code, r²SCAN+rVV10 single point, 5 runs (8 atoms): from 9 s (192 k-points, light settings) to 38 s (576 k-points) on 4 vCPUs, summing to 2.0 min.", "Our DFT code, r²SCAN+rVV10 relaxation (8 atoms, 243 k-points, 5 steps): 10 s on 16 vCPUs (AMD EPYC).", "Our DFT code, r²SCAN+rVV10 single point with band energies (8 atoms, 243 k-points, bands at 101 k-points): 7 s on 16 vCPUs (AMD EPYC).", "Our DFT code, r²SCAN+rVV10 single point with density of states (8 atoms, 98 k-points, 784-point k-mesh for the density of states): 23 s on 4 vCPUs (Intel Xeon).", "Our DFT code, r²SCAN+rVV10+SOC single point with density of states (8 atoms, 98 k-points, 784-point k-mesh for the density of states): 77 s on 16 vCPUs (AMD EPYC).", "Our DFT code, r²SCAN+rVV10+SOC single point with band energies (8 atoms, 98 k-points, bands at 10 k-points): 9 s on 16 vCPUs (AMD EPYC).", "Together these used 38 vCPU-minutes."]}}